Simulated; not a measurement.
{"formula": "Ca2ZnBiAs", "space_group": "P2_1/m", "property": "refractive index and optical absorption", "method": {"name": "r²SCAN+rVV10 by independent particles, moved to HSE06's gap, without excitons, local fields, phonons or spin–orbit coupling", "program": "dft", "known_error": "In our tests on 54 crystals with direct gaps over 1.2 eV, it missed the refractive index measured below the gap by 3% on average, while Abbe numbers were about a quarter too high, and absorption near the edge was often only half the measured."}, "notes": ["If p, d or f levels of Bi form a band edge, spin–orbit coupling mixes them, which can shrink the spread between polarisations.", "The onsets share the error of HSE06's gap. In our tests on 56 compounds of Tl, Pb or Bi, HSE06 without spin–orbit coupling missed the measured gap by 0.5 eV on average, and was usually too wide.", "The remaining notes are on the crystal's structure and ground state.", "Without spin–orbit coupling, the gap in r²SCAN+rVV10 of a compound of Pb, Bi or Po can be far wider than the real one, as it is in PbTe and Bi₂Te₃.", "With spin–orbit coupling a gap in r²SCAN+rVV10 is usually too narrow, so it needn't be nearer the real one than the gap without."], "caution": "Some of these results are doubtful; see the notes after them.", "values": {"refractive_index_at_long_wavelengths": 3.41, "electronic_permittivity": 11.6, "refractive_index_at_589_nm": 4.43, "refractive_index_at_589_nm_by_polarisation": {"along b": 4.32, "at 28° from c": 4.26, "at 12° from a": 4.75}, "birefringence_at_long_wavelengths": 0.699, "birefringence_at_589_nm": 0.493, "abbe_number": null, "onset_of_direct_absorption_at_1_per_μm_eV": 0.91, "onset_above_band_gap_eV": 0.17, "onset_of_direct_absorption_at_10_per_μm_eV": 1.78, "direct_absorption_at_589_nm_per_μm": 26, "efficiency_of_an_ideal_solar_cell_0.5_μm_thick_by_direct_absorption_percent": 20.7}, "structure": {"cell": {"a": 7.471, "b": 4.366, "c": 8.913, "beta": 105.8}, "sites": [["Ca", "2e", 0.1857, 0.25, 0.3964], ["Ca", "2e", 0.2244, 0.25, 0.9764], ["Zn", "2e", 0.511, 0.25, 0.7321], ["Bi", "2e", 0.7073, 0.25, 0.302], ["As", "2e", 0.8354, 0.25, 0.8213]], "relaxed_in": "r²SCAN+rVV10", "starting_structure": "a calculated one from the Alexandria database"}, "ground_state": {"method": "r²SCAN+rVV10", "program": "dft", "energy_above_hull_meV_per_atom": 63, "magnetic_order": "none"}, "notes_on_the_results": {"notes": ["Every transition is moved up by 0.12 eV, which makes the least direct gap 0.73 eV, as in HSE06. That is also its band gap.", "The transition across r²SCAN+rVV10's least direct gap, at Γ, is allowed: its Kane energy 2|p|²/m is 3.48 eV, as a mean over polarisations.", "Some polarisation reaches 1 per μm at 0.76 eV, and at 1.77 eV all of them do, a spread of 1.02 eV. The first polarisation lies along b and the last at 17° from c, 90° apart.", "Up to 8 eV, the mean ε₂, smoothed by 0.1 eV, has a peak of 16 at 2.8 eV.", "Light of 589 nm lies above the direct gap, so the index there is the real part of a complex one, which we haven't tested and which can change fast with the wavelength. The mean index doesn't rise from 656 nm to 486, where it is 4.49 and 3.74, so it has no Abbe number.", "Sunlight (AM1.5G) offers 58.7 mA/cm² above the band gap of 0.73 eV, of which a film 500 nm thick on a mirror, with no reflection at its front, absorbs 49.7. With only the radiative loss of a perfect absorber with that gap, a film's efficiency would be 20.7%.", "Spin–orbit coupling, which is left out, narrows the least direct gap by 0.17 eV, and may move the onsets by as much."]}, "run_times": {"this_property": ["HSE06 single point with band energies (10 atoms, 48 k-points, bands at 5 k-points): 26 s on 16 vCPUs (AMD EPYC).", "r²SCAN+rVV10 single point with independent-particle optics (10 atoms, 120 k-points, 60-point k-mesh for the optics, 133 bands, k·p interpolation between the k-points): 87 s on 4 vCPUs (AMD EPYC).", "r²SCAN+rVV10 single point with independent-particle optics (10 atoms, 120 k-points, 1 k-point for the optics, 36 empty bands): 39 s on 4 vCPUs (AMD EPYC).", "Together these used 15 vCPU-minutes."]}}